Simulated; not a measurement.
{"film": "amorphous In–Ga oxide (In:Ga = 3:1)", "defect": "one added H", "series": "Added H atoms in amorphous In–Ga oxide (In:Ga = 3:1), from site to site", "method": "Plane-wave PAW DFT in our DFT code, at the one k-point (¼, ¼, ¼) and at the film's own fixed lattice. r²SCAN found the structures, with the middle of a smooth cutoff at 330 eV in the searches and then at 540 eV. HSE06, DD-PBE0 and HISS are single points at those structures, at 510 eV. DD-PBE0 has 1/ε∞ = 0.255 of exact exchange, by the film's calculated ε∞, and HISS is a double range-separated hybrid. An even number of electrons was relaxed without spin, and then tested for a lower magnetic state in r²SCAN, but in the hybrids only at saddles with a narrow gap. \"HSE06, relaxed\" is no single point, but has each structure converged again in HSE06. At each charge DFT relaxed starting structures about the site, and for a full shell that stayed there a learned potential proposed more. The lowest form at the site was taken, which needn't be the lowest in the cell. Where hops were searched, it then settled, step by step, into any lower minimum that it reaches with its electrons kept, either over less than 0.2 eV or, if that minimum is no hop away, by a way no higher than its lowest hop. Values are for the settled form unless they say otherwise. H was searched throughout one sphere, of radius 3.5 Å about an O, so its forms lie at different places. At +1 it's a hydroxyl. At −1 it was searched as H⁻ on metal, and separately as a hydroxyl beside two electrons that metals trap within 4.2 Å of the H, and a level takes the lower of those in each method unless it says otherwise. That second search mostly began by drawing two metals together as the O between them made way. It had no learned potential, hops or settling, so how fast its form arises is unknown, and charge 0 wasn't started from it. A hop moves an O or H by over 1.5 Å to another site, or changes what an H is bonded to. It keeps any trapped electrons at every minimum and saddle on its way, and in r²SCAN has a barrier back of at least 0.15 eV. Its barrier is r²SCAN's highest saddle over the start, with no zero-point energy or correction for images. Where it has several, those within 0.1 eV of that one were tested too, and some lower ones, as where its prefactor is large. Its rate adds the waiting time over any of them that lengthens the wait by a quarter or more in some method. An untested one may still be the slowest. A rate is along that one way, and counts no time in any minimum but the start. A hop's end may fall further. A single hop may be undone, so these aren't the activation energies of diffusion. Climbing-image nudged elastic bands (NEBs) ran towards the likeliest neighbouring minima. A saddle was sought at each hump, and any that converged was relaxed down both sides, until saddles, or NEBs with no hump, joined the two ends, or a few rounds had run. The lowest hops found are given, with each sort of end in turn. Rates are from harmonic transition-state theory with quantum modes and no thermal expansion, times Skodje and Truhlar's tunnelling factor for a parabolic barrier. A prefactor is one saddle's rate divided by exp(−barrier/kT), so it includes the zero-point energy, which the barrier leaves out. Every method's rate has r²SCAN's prefactor, in which any other mode within 15 cm⁻¹ of zero counts as 15. The modes are the whole cell's, at the lower cutoff. Structures and charges are r²SCAN's. In, Ga and Zn count as bonded to O within 2.65, 2.35 and 2.5 Å, and to H within 2.45, 2.2 and 2.25. A bond to O is broken or made if it passes that by 0.15 Å on both sides. Coordinates are in Å from the O, the vacant site, the H or the middle of two H.", "film's_making": "The film is modelled by 8 cubic, periodic and stoichiometric cells of 180 atoms, with no surface and no hydrogen of their own. A learned potential cooled each from a melt, at 10 K/ps from 1,900 to 700 K, at no pressure. r²SCAN relaxed the cells to zero pressure, though a cube keeps a shear stress of about 1 GPa, and aged them: it put a vacancy (neutral, and +2) or a proton at each O, or a hydride beside each metal atom, relaxed, undid that and relaxed again, and kept any form that was over 0.04 eV lower with no O–O or metal–metal bond. A wider search can still find lower ones. A sputtered or ALD film isn't made so, and its structure may differ.", "known_errors": "At 34 sites r²SCAN's search was repeated with twice the effort and another seed. Of their 50 lowest barriers, 37 stayed within 0.05 eV. The rest moved by a median of 24%, and three several-fold, mostly as the defect began in another form. At the full cutoff and with opposite finite differences, 12 hops' r²SCAN prefactors moved by 0.08 of a decade (root mean square; 20%), but the harmonic approximation itself wasn't tested. Converged again in cells eight times as large, in r²SCAN at the lower cutoff, 61 barriers moved by 0.10 eV (root mean square; 12% of their mean), and most where the defect rearranges the film widely. Nine more had saddles whose filled level lay over r²SCAN's conduction edge or within 0.3 eV of it, and at least four of those ionised. Even with their electrons kept at the defect, the nine fell by 25% on average (17% in HSE06 at those structures), and two by over 75%. At the same structures, 31 r²SCAN barriers differed in VASP by 0.05 eV (root mean square; 6%). Against the RPA at the same structures, 36 barriers of defects with H were on average 12% lower in r²SCAN, and 7 to 8% in HSE06 and DD-PBE0, while HISS's scattered by 12%. For 24 of bare vacancies, the root mean square difference was 5% in HSE06 and DD-PBE0, 10% in r²SCAN and 14% in HISS. ", "lab_check": "We found no measurement of single hops in a film, or of H⁻'s, so only H⁺'s long-range diffusion was tested. For H⁺ in crystalline In₂O₃, HSE06's diffusivity at 450 °C was 6 times the measured one, within our bar of 30 times, but its activation energy was 44% (0.21 eV) too high, which misses our bar of 25%. In amorphous InGaZnO₄, HSE06's diffusivity (a geometric mean of eight cells) was off from four measured ones by a factor of 12 (from the logarithms' root mean square), within the bar of 30, being about 12 times too low at 100 °C and 19 times too high at 400. Its activation energy was 54% (0.44 eV) over the slope through those four, which misses the bar of 25%, and the other methods' were 46 to 68% over. The search was widened after the first comparison, in which HSE06 had a factor of 14 and 61%. The four are from one study, by way of a later paper's figure, of films rich in H whose ratio we took to be 1:1:1, and don't lie on one line: deuterium's slope up to 200 °C is 0.89 eV, and H's from 300 °C is 1.29. In crystalline ZnO, where we set no bar as measured slopes disagree, HSE06's diffusivity at 300 °C was about 85 times two measured ones, which traps may lower. Models of films' anneals and transistors' drift that were built on like calculations have missed their tests against measurements.", "cell": {"atoms": "In54 Ga18 O108", "side_Å": 13.36, "film's_density_g/cm³": 6.51}, "site": "cell 2, site 74, an O that was chosen at random, apart from its cell's others", "charges": [{"charge": "+1", "start": {"hydrogen_is": "a hydroxyl", "hydrogen": [{"nearest_O_Å": 0.972, "next_O_Å": 2.32, "between_those_O_Å": 3.23, "nearest_O's_metals": "In at 2.13 Å (6 O), Ga at 2.20 Å (5 O), In at 2.25 Å (5 O)", "Bader_charge_e": 0.62}]}, "search": "16 relaxations at neighbouring places, 31 NEBs and 37 saddles", "hops": [{"hop": "the proton moves to another O", "saddles_on_the_way": 2, "H_moves_Å": [1.59], "film's_change": {"furthest_move": "In by 1.44 Å", "move_over_0.5_Å": "2 In and 3 O", "bonds_broken": "5 In–O and 1 Ga–O", "bonds_made": "3 In–O"}, "saddle": {"its_unstable_mode_moves_most": "H", "hydrogen": [{"nearest_O_Å": 1.216, "next_O_Å": 1.25, "between_those_O_Å": 2.42, "nearest_O's_metals": "In at 2.07 Å (4 O), In at 2.11 Å (6 O), In at 2.44 Å (5 O)", "Bader_charge_e": 0.62}], "atoms_within_3.5_Å_of_the_moving_H_xyz": "H 0.00 0.00 0.00; O -1.20 0.04 0.17; O 1.20 0.31 0.14; Ga 0.56 1.98 0.73; In -1.44 -0.27 2.24; O -0.57 2.60 -0.59; O 1.28 -1.88 -1.57; Ga 2.54 -0.45 -0.99; In -2.53 -0.69 -1.24; O -0.39 1.73 2.32; O -0.45 0.39 -2.92; O 0.55 -0.84 2.96; In -2.50 2.12 0.12; Ga 0.93 -3.16 -0.31; O -0.90 -3.23 -0.16; Ga 1.05 1.43 -2.97", "imaginary_wavenumber_cm⁻¹": 983}, "end": {"hydrogen_is": "a hydroxyl", "hydrogen": [{"nearest_O_Å": 0.981, "next_O_Å": 1.92, "between_those_O_Å": 2.7, "nearest_O's_metals": "Ga at 1.93 Å (4 O), Ga at 1.96 Å (5 O)", "Bader_charge_e": 0.62}]}, "end_over_the_start_eV": {"r²SCAN": 0.17, "HSE06": 0.06, "DD-PBE0": 0.05, "HISS": -0.09, "HSE06, relaxed": 0.04}, "barrier_eV": {"r²SCAN": 0.45, "HSE06": 0.4, "DD-PBE0": 0.4, "HISS": 0.35, "HSE06, relaxed": 0.42}, "barrier's_range_across_methods": {"eV": 0.1, "percent_of_their_mean": 25}, "zero-point_change_eV": -0.09, "other_saddles_that_slow_it": [{"over_r²SCAN's_highest_eV": {"r²SCAN": -0.15, "HSE06": -0.1, "DD-PBE0": -0.1, "HISS": -0.13}, "imaginary_wavenumber_cm⁻¹": 66, "zero-point_change_eV": 0.02, "prefactor_THz": {"100 °C": 7.9, "250 °C": 9.9, "400 °C": 11.0}}], "rates": {"100 °C": {"prefactor_THz": 1000.0, "log10_of_the_rate_per_second": {"r²SCAN": 8.5, "HSE06": 8.8, "DD-PBE0": 8.8, "HISS": 9.7, "HSE06, relaxed": 8.5}, "range_in_decades": 1.2, "H's_rate_over_D's": 2.5}, "250 °C": {"prefactor_THz": 350.0, "log10_of_the_rate_per_second": {"r²SCAN": 9.8, "HSE06": 10.0, "DD-PBE0": 10.0, "HISS": 10.7, "HSE06, relaxed": 9.8}, "range_in_decades": 0.9, "H's_rate_over_D's": 1.8}, "400 °C": {"prefactor_THz": 200.0, "log10_of_the_rate_per_second": {"r²SCAN": 10.5, "HSE06": 10.7, "DD-PBE0": 10.7, "HISS": 11.2, "HSE06, relaxed": 10.5}, "range_in_decades": 0.7, "H's_rate_over_D's": 1.6}}, "notes": ["Its rates, and H's over D's (in r²SCAN), count the other saddle given too, while the barrier and the prefactor beside them are those of r²SCAN's highest alone. A height over it is from single points at both saddles, as the search left them, with spin tested only at a narrow gap. Relaxed HSE06 takes HSE06's."]}, {"hop": "the proton moves to another O", "saddles_on_the_way": 3, "H_moves_Å": [1.69], "film's_change": {"furthest_move": "In by 1.32 Å", "move_over_0.5_Å": "2 In and 2 O", "bonds_broken": "6 In–O and 1 Ga–O", "bonds_made": "3 In–O"}, "saddle": {"its_unstable_mode_moves_most": "H", "hydrogen": [{"nearest_O_Å": 1.147, "next_O_Å": 1.35, "between_those_O_Å": 2.5, "nearest_O's_metals": "Ga at 1.92 Å (4 O), In at 2.19 Å (5 O), In at 2.28 Å (5 O)", "Bader_charge_e": 0.62}], "atoms_within_3.5_Å_of_the_moving_H_xyz": "H 0.00 0.00 0.00; O 0.13 -1.13 -0.14; O -0.22 1.33 0.10; Ga 2.03 -1.27 -0.39; In -1.66 1.28 -1.37; O -1.00 -0.24 -2.55; In -0.58 1.64 2.14; In -0.70 -2.18 1.59; O -0.82 -0.39 2.64; O 2.27 -0.03 -1.70; In -1.42 -2.04 -1.56; O 2.53 -0.99 1.32; O -3.18 0.66 -0.10; O -2.50 -2.16 0.34; O 2.68 2.06 0.33; In 0.94 -0.04 -3.27; O 1.48 1.53 2.69", "imaginary_wavenumber_cm⁻¹": 547}, "end": {"hydrogen_is": "a hydroxyl", "hydrogen": [{"nearest_O_Å": 0.977, "next_O_Å": 2.24, "between_those_O_Å": 3.22, "nearest_O's_metals": "Ga at 1.97 Å (4 O), In at 2.20 Å (5 O), In at 2.38 Å (5 O)", "Bader_charge_e": 0.59}]}, "end_over_the_start_eV": {"r²SCAN": 0.39, "HSE06": 0.24, "DD-PBE0": 0.24, "HISS": 0.06, "HSE06, relaxed": 0.24}, "barrier_eV": {"r²SCAN": 0.61, "HSE06": 0.49, "DD-PBE0": 0.49, "HISS": 0.39, "HSE06, relaxed": 0.51}, "barrier's_range_across_methods": {"eV": 0.22, "percent_of_their_mean": 44}, "zero-point_change_eV": -0.07, "other_saddles_that_slow_it": [{"over_r²SCAN's_highest_eV": {"r²SCAN": -0.31, "HSE06": -0.19, "DD-PBE0": -0.19, "HISS": -0.17}, "imaginary_wavenumber_cm⁻¹": 66, "zero-point_change_eV": 0.02, "prefactor_THz": {"100 °C": 7.9, "250 °C": 9.9, "400 °C": 11.0}}], "rates": {"100 °C": {"prefactor_THz": 660.0, "log10_of_the_rate_per_second": {"r²SCAN": 6.5, "HSE06": 8.1, "DD-PBE0": 8.1, "HISS": 9.4, "HSE06, relaxed": 7.8}, "range_in_decades": 2.8, "H's_rate_over_D's": 3.1}, "250 °C": {"prefactor_THz": 330.0, "log10_of_the_rate_per_second": {"r²SCAN": 8.6, "HSE06": 9.6, "DD-PBE0": 9.7, "HISS": 10.5, "HSE06, relaxed": 9.4}, "range_in_decades": 1.9, "H's_rate_over_D's": 2.3}, "400 °C": {"prefactor_THz": 220.0, "log10_of_the_rate_per_second": {"r²SCAN": 9.7, "HSE06": 10.4, "DD-PBE0": 10.5, "HISS": 11.1, "HSE06, relaxed": 10.3}, "range_in_decades": 1.4, "H's_rate_over_D's": 1.9}}, "notes": ["Its rates, and H's over D's (in r²SCAN), count the other saddle given too, while the barrier and the prefactor beside them are those of r²SCAN's highest alone. A height over it is from single points at both saddles, as the search left them, with spin tested only at a narrow gap. Relaxed HSE06 takes HSE06's."]}, {"hop": "the proton moves to another O", "saddles_on_the_way": 2, "H_moves_Å": [2.44], "film's_change": {"furthest_move": "In by 1.74 Å", "move_over_0.5_Å": "4 In and 1 O", "bonds_broken": "6 In–O and 1 Ga–O", "bonds_made": "3 In–O"}, "saddle": {"its_unstable_mode_moves_most": "H", "hydrogen": [{"nearest_O_Å": 1.202, "next_O_Å": 1.23, "between_those_O_Å": 2.4, "nearest_O's_metals": "Ga at 1.91 Å (4 O), Ga at 1.95 Å (5 O)", "Bader_charge_e": 0.62}], "atoms_within_3.5_Å_of_the_moving_H_xyz": "H 0.00 0.00 0.00; O 0.77 0.87 -0.30; O -0.67 -0.79 0.66; Ga 1.61 0.43 1.35; In -2.32 0.73 0.65; O 0.42 -0.97 -2.43; In -1.66 -2.02 -0.71; O -2.34 -0.11 -1.37; Ga 0.69 2.58 -1.24; Ga 1.88 0.14 -2.29; O 0.57 0.39 2.89; O 2.49 -1.22 1.20; In -0.61 -1.46 2.78; In -1.23 0.20 -3.21", "imaginary_wavenumber_cm⁻¹": 812}, "end": {"hydrogen_is": "a hydroxyl", "hydrogen": [{"nearest_O_Å": 0.975, "next_O_Å": 2.02, "between_those_O_Å": 2.86, "nearest_O's_metals": "Ga at 1.91 Å (5 O), Ga at 1.97 Å (5 O)", "Bader_charge_e": 0.6}]}, "end_over_the_start_eV": {"r²SCAN": 0.69, "HSE06": 0.67, "DD-PBE0": 0.67, "HISS": 0.71, "HSE06, relaxed": 0.66}, "barrier_eV": {"r²SCAN": 0.96, "HSE06": 0.97, "DD-PBE0": 0.98, "HISS": 1.1, "HSE06, relaxed": 0.96}, "barrier's_range_across_methods": {"eV": 0.14, "percent_of_their_mean": 14}, "zero-point_change_eV": -0.12, "rates": {"100 °C": {"prefactor_THz": 1800.0, "log10_of_the_rate_per_second": {"r²SCAN": 2.3, "HSE06": 2.2, "DD-PBE0": 2.0, "HISS": 0.4, "HSE06, relaxed": 2.2}, "range_in_decades": 1.9, "H's_rate_over_D's": 4.0}, "250 °C": {"prefactor_THz": 580.0, "log10_of_the_rate_per_second": {"r²SCAN": 5.5, "HSE06": 5.4, "DD-PBE0": 5.3, "HISS": 4.2, "HSE06, relaxed": 5.5}, "range_in_decades": 1.3, "H's_rate_over_D's": 2.8}, "400 °C": {"prefactor_THz": 330.0, "log10_of_the_rate_per_second": {"r²SCAN": 7.3, "HSE06": 7.3, "DD-PBE0": 7.2, "HISS": 6.3, "HSE06, relaxed": 7.3}, "range_in_decades": 1.0, "H's_rate_over_D's": 2.3}}}]}, {"charge": "−1", "start": {"hydrogen_is": "H on metal", "hydrogen": [{"nearest_O_Å": 2.404, "its_metals": "In at 1.90 Å (5 O), In at 1.97 Å (4 O)", "Bader_charge_e": -0.42}]}, "search": "22 relaxations at neighbouring places, 13 NEBs and 19 saddles", "ionising": "It can give electrons to the conduction band, as it becomes a hydroxyl. In r²SCAN the lowest such way found has its top 0.81 eV over the start. That is only an upper bound, and has no rate, since the band lies well over its true edge at this k-point. That way is lower than any hop that was found at this charge, so in r²SCAN it would probably ionise first.", "hops": [{"hop": "H moves among the metals", "saddles_on_the_way": 2, "H_moves_Å": [2.76], "film's_change": {"furthest_move": "O by 0.53 Å", "move_over_0.5_Å": "1 O"}, "saddle": {"its_unstable_mode_moves_most": "H", "hydrogen": [{"nearest_O_Å": 2.311, "its_metals": "In at 1.95 Å (4 O), In at 2.32 Å (5 O)", "Bader_charge_e": -0.42}], "atoms_within_3.5_Å_of_the_moving_H_xyz": "H 0.00 0.00 0.00; In -1.32 -1.19 0.82; O 0.43 -0.49 -2.22; In -1.21 1.71 -1.00; O -2.10 0.75 0.67; Ga 1.96 -1.15 -1.42; O 1.88 -0.30 2.20; O -1.39 -2.61 -0.70; O 3.01 -0.03 -0.46; O -0.57 -1.56 2.66; O -2.23 0.35 -2.23; In -1.44 -1.56 -2.45; O 1.81 -2.71 -0.48; O -0.35 3.41 0.31", "imaginary_wavenumber_cm⁻¹": 196}, "end": {"hydrogen_is": "H on metal", "hydrogen": [{"nearest_O_Å": 2.491, "its_metals": "Ga at 1.77 Å (4 O), In at 1.92 Å (4 O)", "Bader_charge_e": -0.46}]}, "end_over_the_start_eV": {"r²SCAN": 0.51, "HSE06": 0.66, "DD-PBE0": 0.67, "HISS": 0.86, "HSE06, relaxed": 0.63}, "barrier_eV": {"r²SCAN": 0.91, "HSE06": 1.13, "DD-PBE0": 1.14, "HISS": 1.46, "HSE06, relaxed": 1.17}, "barrier's_range_across_methods": {"eV": 0.55, "percent_of_their_mean": 48}, "zero-point_change_eV": -0.12, "rates": {"100 °C": {"prefactor_THz": 180.0, "log10_of_the_rate_per_second": {"r²SCAN": 2.0, "HSE06": -0.9, "DD-PBE0": -1.1, "HISS": -5.4, "HSE06, relaxed": -1.5}, "range_in_decades": 7.4, "H's_rate_over_D's": 1.5}, "250 °C": {"prefactor_THz": 99.0, "log10_of_the_rate_per_second": {"r²SCAN": 5.3, "HSE06": 3.1, "DD-PBE0": 3.0, "HISS": 0.0, "HSE06, relaxed": 2.8}, "range_in_decades": 5.3, "H's_rate_over_D's": 1.3}, "400 °C": {"prefactor_THz": 75.0, "log10_of_the_rate_per_second": {"r²SCAN": 7.1, "HSE06": 5.4, "DD-PBE0": 5.4, "HISS": 3.0, "HSE06, relaxed": 5.1}, "range_in_decades": 4.1, "H's_rate_over_D's": 1.2}}}]}], "note_on_the_runs": "A run of rough relaxations has up to four, with the time of all and the steps of the longest.", "run_times": ["rough r²SCAN relaxations of a search, in our DFT code, 10 runs (181 atoms): 99 to 437 s each on 8 vCPUs (AMD EPYC, Intel Xeon).", "rough r²SCAN bands, with their saddles and descents, in our DFT code, 44 runs (181 atoms): 179 to 2,242 s each on 8 vCPUs (AMD EPYC, Intel Xeon).", "r²SCAN saddle search and single point, in our DFT code, 5 runs (181 atoms): 245 to 468 s each on 8 vCPUs (AMD EPYC).", "single points in HSE06, DD-PBE0, HISS, with the search for lower states, in our DFT code, 4 runs (181 atoms): 836 to 1,828 s each on 16 vCPUs (AMD EPYC, Intel Xeon).", "HSE06 saddle search and single point, in our DFT code (181 atoms): 1,263 s on 16 vCPUs (Intel Xeon).", "r²SCAN relaxation and single point, in our DFT code, 4 runs (181 atoms): 206 to 278 s each on 8 vCPUs (AMD EPYC).", "HSE06 relaxation and single point, in our DFT code, 2 runs (181 atoms): 24 to 27 s each on one H100.", "the whole cell's rough r²SCAN force constants, by finite differences, in our DFT code, 8 runs (181 atoms): 230 to 266 s each on one H100.", "single points in HSE06, DD-PBE0, HISS, with the search for lower states, in our DFT code, 4 runs (181 atoms): 45 to 67 s each on one H100.", "HSE06 saddle search and single point, in our DFT code, 3 runs (181 atoms): 33 to 43 s each on one H100.", "HSE06 relaxation and single point, in our DFT code, 2 runs (181 atoms): 1,234 to 1,773 s each on 16 vCPUs (Intel Xeon).", "single points in r²SCAN, HSE06, DD-PBE0, HISS, with the search for lower states, in our DFT code, 4 runs (181 atoms): 42 to 69 s each on one H100."]}